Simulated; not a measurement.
{"formula": "Y3InO", "space_group": "I4/mmm", "property": "electric field gradients and quadrupole couplings", "method": {"name": "r²SCAN", "program": "dft", "known_error": "In our tests on 74 crystals, none a known magnet or with a U, 83 quadrupole couplings lay typically 10% from the measured ones, but small ones can be far off, and in four salts with nearly degenerate d orbitals Fe's Mössbauer splittings were mostly 1.6 to 3 times too large."}, "notes": ["The gradients are for atoms at rest. Vzz is the tensor's principal value of largest size. A coupling is the size of eQVzz/h, for the isotope's tabulated quadrupole moment Q (Stone, IAEA, INDC(NDS)-0833, 2021). A site's number counts its element's sites in the structure's order.", "Spin–orbit coupling is left out, which can move the gradients at and beside In. In our tests it moved some heavy elements' by next to nothing, and Bi's in Bi₂Se₃ by over half.", "The gradients are those of the magnetic state, whose order, uneven filling of the orbitals or slight distortion can give a site a gradient or an asymmetry that the structure's symmetry forbids. Where it makes a site's atoms differ, the largest is given. An NQR line leaves out the hyperfine field of that order, which would split it."], "caution": "Some of these results are doubtful; see the notes after them.", "structure": {"cell": {"a": 4.609, "c": 21.981}, "sites": [["Y", "4c", 0, 0.5, 0], ["Y", "4d", 0, 0.5, 0.25], ["Y", "4e", 0, 0, 0.1245], ["In", "4e", 0, 0, 0.3847], ["O", "4e", 0, 0, 0.2256]], "relaxed_in": "r²SCAN", "starting_structure": "a calculated one from the Alexandria database"}, "values": {"sites": {"Y1": {"Vzz_1e21_V_per_m2": -5.79, "asymmetry": 0.16}, "Y2": {"Vzz_1e21_V_per_m2": 9.22, "asymmetry": 0.0}, "Y3": {"Vzz_1e21_V_per_m2": -9.08, "asymmetry": 0.0}, "In": {"Vzz_1e21_V_per_m2": 2.86, "asymmetry": 0.0, "Vzz_axis": "along c (towards a neighbouring O)", "isotope": "115In", "quadrupole_coupling_size_MHz": 53.5, "highest_NQR_line_MHz": 8.91}, "O": {"Vzz_1e21_V_per_m2": -3.35, "asymmetry": 0.0, "isotope": "17O", "quadrupole_coupling_size_MHz": 2.07, "highest_NQR_line_MHz": 0.621}}}, "ground_state": {"method": "r²SCAN", "program": "dft", "energy_above_hull_meV_per_atom": 64, "magnetic_order": "ferromagnetic", "kind_of_order_is_decided_in_this_method": false}, "notes_on_the_results": {"notes": ["By Löwdin's projections, In's p orbital along the axis of Vzz holds 0.91 electrons, and the two across it 0.92 each on average. These counts move charge from anions to cations, so they compare only between sites with like neighbours, and to about 0.03 electron. In our tests an imbalance of under 0.2 electron followed the gradient poorly.", "At Y1, Y2, Y3 and O, a coarser mesh of k-points may change the gradient by up to a quarter, or by 0.04 × 10²¹ V/m² where it is small.", "The remaining notes are on the crystal's structure and ground state.", "Another structure of this formula, one built by analogy with a form of Pr₃InO, in space group Pm-3m, lies 50 meV per atom below the crystal.", "The magnetic order is undecided, since the lowest states are too close to rank with confidence. DFT often gives a metal weak moments that the real one lacks, so this one's may not be real."]}, "run_times": {"this_property": ["r²SCAN single point with electric field gradients, 2 runs (10 atoms, spin-polarised): 31 s (800 k-points) and 74 s (1,944 k-points) on 16 vCPUs (Intel Xeon).", "r²SCAN single point, 2 runs (10 atoms, 512 k-points, spin-polarised): 28 to 32 s each on 16 vCPUs (AMD EPYC).", "Together these used 44 vCPU-minutes."]}}